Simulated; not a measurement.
{"formula": "MgTiPt2Sb2", "space_group": "I-42d", "property": "relaxed structure and formation energy", "method": {"name": "r²SCAN", "program": "our DFT code", "known_error": "On compounds other than oxides and halides in our tests, it missed measured formation enthalpies by 0.06 eV per atom and volumes by 1.6% on average. Its competing phases and elements may have used any of our builds. Put on one zero, their energies agreed within 0.13 meV per atom in nine of ten, but about one magnetic run in fifty ended in another state."}, "notes": ["A learned potential took the relaxation's first steps, and DFT finished it. No distortion of lower symmetry was looked for, except any that an order of spins or orbitals brings, so the crystal may be unstable against one.", "The values with spin–orbit coupling rest on a further run, with no atom moved. All the others leave it out. In our tests on six compounds, our DFT code and VASP differed by 0.01 eV per atom on average in the coupling's effect on the formation energy.", "The hull is built from a list of measured and predicted phases of these elements, in the same method. Most of those were relaxed by a learned potential and then loosely by DFT, which in a few left the potential's cell as it was.", "In our tests the cohesive energies of 22 transition metals missed by 0.4 eV per atom on average, and a compound carries its elements' errors in proportion.", "The formation energy is relative to hcp Mg, ω-Ti (lower in r²SCAN than its usual form), fcc Pt and rhombohedral Sb.", "Our list of phases has no other structure of this formula, so none was compared."], "caution": "Some of these results are doubtful; see the notes after them.", "values": {"formation_energy_eV_per_atom": -0.906, "energy_above_hull_meV_per_atom": 0, "cohesive_energy_eV_per_atom": 4.71, "band_gap_eV": 0.79, "gap_is_direct": false, "least_direct_gap_eV": 0.81, "density_g_per_cm3": 9.64, "volume_Å3_per_atom": 20.27, "magnetic_order": "none", "formation_energy_with_spin_orbit_eV_per_atom": -0.891, "band_gap_with_spin_orbit_eV": 0.7, "least_direct_gap_with_spin_orbit_eV": 0.72, "dimensions_of_bonding": 3, "is_polar": false, "nearest_neighbours_Å": {"Ti–Pt": 2.63, "Pt–Sb": 2.68, "Mg–Pt": 2.78}, "neighbours": {"Mg": "4 Pt at 2.78 Å and 6 Sb (2 at 3.06 and 4 at 3.12 Å)", "Ti": "4 Pt at 2.63 Å and 6 Sb (4 at 3.12 and 2 at 3.21 Å)", "Pt": "2 Ti at 2.63 Å, 4 Sb (2 at 2.68 and 2 at 2.74 Å) and 2 Mg at 2.78 Å", "Sb": "4 Pt (2 at 2.68 and 2 at 2.74 Å), 3 Mg (1 at 3.06 and 2 at 3.12 Å) and 3 Ti (2 at 3.12 and 1 at 3.21 Å)"}, "lowest_mixture_of_other_formulas": [{"formula": "Ti3Pt4Sb4", "space_group": "I-42m", "share_of_atoms": 0.55, "formation_energy_eV_per_atom": -0.875, "structure_is_from": "OQMD"}, {"formula": "MgPtSb", "space_group": "F-43m", "share_of_atoms": 0.3, "formation_energy_eV_per_atom": -0.787, "structure_is_from": "the Materials Project"}, {"formula": "Mg3Sb2", "space_group": "Ia-3", "share_of_atoms": 0.083, "formation_energy_eV_per_atom": -0.517, "structure_is_from": "the Materials Project"}, {"formula": "MgTiPt2", "space_group": "P4/mmm", "share_of_atoms": 0.067, "formation_energy_eV_per_atom": -0.97, "structure_is_from": "Alexandria"}], "energy_above_that_mixture_meV_per_atom": -81}, "structure": {"cell": {"a": 6.231, "c": 12.527}, "sites": [["Mg", "4a", 0, 0, 0], ["Ti", "4b", 0, 0, 0.5], ["Pt", "8d", 0.2706, 0.25, 0.125], ["Sb", "8c", 0, 0, 0.2441]], "relaxed_in": "r²SCAN", "before_relaxation": {"source": "a calculated one from the Open Quantum Materials Database", "space_group": "I-42d", "cell": {"a": 6.252, "c": 12.571}, "sites": [["Mg", "4a", 0, 0, 0], ["Ti", "4b", 0, 0, 0.5], ["Pt", "8d", 0.2685, 0.25, 0.125], ["Sb", "8c", 0, 0, 0.2445]]}}, "notes_on_the_results": {"notes": ["The Mg₃Sb₂ in the mixture lies 21 meV per atom below its usual form, which is in space group P-3m1 (COD 1539534).", "The relaxed crystal is itself among the listed phases, one from OQMD.", "No moments survive from a start with parallel spins.", "The band gap is indirect, from Γ to a point near k = (0, 0, 0.33). At their nearest, the two edges' k-points lie 0.17 Å⁻¹ apart. The least direct gap lies at Γ. Here k is in the reciprocal axes of the conventional cell.", "Without spin–orbit coupling, a narrow gap in r²SCAN of a compound of Sb, Te, Hg or Tl can be too wide as well as too narrow."]}, "run_times": {"relaxation_and_ground_state": ["The learned potential PET-MAD, first guess at the structure, which DFT may not use (12 atoms): 14 s on 4 vCPUs (AMD EPYC).", "Our DFT code, r²SCAN single point, 4 runs (12 atoms): from 14 s (75 k-points) to 26 s (6×6×6 k-mesh) on 4 vCPUs (AMD EPYC), summing to 77 s.", "Our DFT code, r²SCAN relaxation (12 atoms, 75 k-points, 5 steps): 27 s on 4 vCPUs (AMD EPYC).", "Our DFT code, r²SCAN single point with band energies, 2 runs (12 atoms, 5×5×5 k-mesh): 20 s (bands at 9 k-points) and 40 s (bands at 62 k-points) on 4 vCPUs (AMD EPYC).", "Our DFT code, r²SCAN+SOC single point with band energies (12 atoms, 75 k-points, bands at 9 k-points): 16 s on 16 vCPUs (AMD EPYC).", "Together these used 16 vCPU-minutes."]}}